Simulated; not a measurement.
{"formula": "La2S3", "space_group": "Pnma", "property": "Seebeck coefficient against doping and temperature", "of": {"carriers": "holes"}, "method": {"name": "Boltzmann equation at a constant relaxation time, on r²SCAN's bands with spin–orbit coupling and without rVV10", "program": "The DFT code and BoltzTraP2 26.3.1", "known_error": "In our only tests with gaps over 1 eV in r²SCAN, on three oxides and TiCoSb, whose gaps reach 2.2 eV, it fell short of all 14 measured coefficients, typically by a third. Our checks add no k-points between the lines that a note describes, so a value can occasionally be off by several times what they show, above all where many bands cross near an edge, as in a supercell."}, "notes": ["Each mass is that of one parabolic band with as many holes and the same conductivity or Seebeck coefficient.", "The values without an axis are for grains of all orientations side by side.", "While one sign of carrier conducts, the coefficient depends on how the relaxation time changes with energy, and not on its length. The second set of values has scattering in proportion to the density of states, which in doped crystals missed measurements by more, nearly always falling short, and sometimes had the wrong sign.", "The highest power factor is sought among the dopings of 10¹⁷ to 10²¹ per cm³ that give the coefficient the carriers' own sign, and leave the Fermi level within 0.5 eV of the gap.", "Doping only moves the Fermi level in the static crystal's bands, which is crude at 10²¹ per cm³. Phonon drag and polarons are left out, and whether the crystal can be so doped or so heated isn't calculated.", "The remaining notes are on the crystal's structure and ground state.", "The gap in r²SCAN+rVV10 is typically 20 to 30% too narrow, by our tests."], "caution": "Some of these results are doubtful; see the notes after them.", "structure": {"cell": {"a": 7.587, "b": 4.15, "c": 15.844}, "sites": [["La", "4c", 0.145, 0.25, 0.2045], ["La", "4c", 0.2645, 0.25, 0.9558], ["S", "4c", 0.0103, 0.25, 0.3903], ["S", "4c", 0.1462, 0.25, 0.7802], ["S", "4c", 0.3714, 0.25, 0.567]], "relaxed_in": "r²SCAN+rVV10", "starting_structure": "a measured one from the Crystallography Open Database"}, "values": {"net_doping_per_cm3": [1e+18, 1e+19, 1e+20, 1e+21], "seebeck_coefficient_microvolt_per_K": {"300 K": [579, 387, 226, 99], "600 K": [718, 520, 326, 145], "900 K": [750, 565, 368, 175]}, "seebeck_coefficient_with_scattering_by_density_of_states_microvolt_per_K": {"300 K": [435, 242, 81, 42], "600 K": [595, 398, 211, 92], "900 K": [549, 481, 290, 130]}, "seebeck_coefficient_by_axis_microvolt_per_K": {"a": {"300 K": [577, 385, 227, 111], "600 K": [729, 532, 338, 160], "900 K": [762, 576, 378, 184]}, "b": {"300 K": [597, 404, 236, 103], "600 K": [730, 532, 337, 156], "900 K": [760, 579, 382, 189]}, "c": {"300 K": [572, 380, 218, 85], "600 K": [699, 501, 306, 120], "900 K": [726, 542, 344, null]}}, "conductivity_over_relaxation_time_1e18_per_ohm_m_s": {"300 K": [0.024, 0.24, 2.2, 16], "600 K": [0.016, 0.16, 1.6, 13], "900 K": [0.013, 0.13, 1.3, 11]}, "conductivity_over_relaxation_time_by_axis_1e18_per_ohm_m_s": {"a": {"300 K": [0.027, 0.26, 2.3, 17], "600 K": [0.018, 0.18, 1.8, 16], "900 K": [0.016, 0.15, 1.5, 14]}, "b": {"300 K": [0.016, 0.16, 1.5, 12], "600 K": [0.012, 0.12, 1.2, 10], "900 K": [0.01, 0.1, 1.0, 9.2]}, "c": {"300 K": [0.03, 0.3, 2.6, 18], "600 K": [0.018, 0.18, 1.7, 13], "900 K": [0.013, 0.13, 1.3, null]}}, "undoped_seebeck_coefficient_microvolt_per_K": {"600 K": -580, "900 K": -440}, "undoped_seebeck_coefficient_with_scattering_by_density_of_states_microvolt_per_K": {"600 K": -1053, "900 K": -724}, "undoped_seebeck_coefficient_by_axis_microvolt_per_K": {"a": {"600 K": -514, "900 K": -382}, "b": {"600 K": -701, "900 K": -509}, "c": {"600 K": -538, "900 K": -436}}, "undoped_conductivity_over_relaxation_time_1e18_per_ohm_m_s": {"600 K": 2.2e-05, "900 K": 0.0028}, "undoped_conductivity_over_relaxation_time_by_axis_1e18_per_ohm_m_s": {"a": {"600 K": 2.3e-05, "900 K": 0.0029}, "b": {"600 K": 2.1e-05, "900 K": 0.0026}, "c": {"600 K": 2.3e-05, "900 K": 0.0028}}, "undoped_carriers_of_each_sign_per_cm3": {"600 K": 320000000000000.0, "900 K": 4.4e+16}, "fermi_level_below_the_valence_band_top_eV": {"300 K": [-0.09, -0.03, 0.04, 0.13], "600 K": [-0.28, -0.16, -0.04, 0.1], "900 K": [-0.49, -0.31, -0.13, 0.07]}, "conductivity_mass_in_electron_masses": {"300 K": [1.2, 1.2, 1.3, 1.8], "600 K": [1.7, 1.8, 1.8, 2.2], "900 K": [2.2, 2.2, 2.2, 2.5]}, "seebeck_mass_in_electron_masses": {"300 K": [1.9, 2.0, 2.6, 3.6], "600 K": [2.8, 2.9, 2.9, 2.9], "900 K": [2.7, 2.7, 2.7, 2.6]}, "highest_power_factor_over_relaxation_time_1e10_W_per_m_K2_s": {"300 K": 17, "600 K": 29, "900 K": 34}, "doping_at_that_power_factor_per_cm3": {"300 K": 5e+20, "600 K": 7e+20, "900 K": 9e+20}, "seebeck_coefficient_at_that_power_factor_microvolt_per_K": {"300 K": 133, "600 K": 175, "900 K": 184}, "gap_of_these_bands_eV": 1.28}, "ground_state": {"method": "r²SCAN+rVV10", "program": "dft", "energy_above_hull_meV_per_atom": 0, "magnetic_order": "none"}, "notes_on_the_results": {"notes": ["The undoped crystal's own electrons and holes change the coefficient by 10 μV/K or more up to 10¹⁸ per cm³ at 900 K, and the second set's often at heavier doping and lower temperature too. Those values hang on the gap, and on giving electrons and holes the same relaxation time. r²SCAN usually makes a gap too narrow. HSE06 gives these bands a gap of 1.68 eV.", "The bands have a gap of 1.28 eV, against a gap of 1.31 eV without spin–orbit coupling. r²SCAN puts empty f bands too low and filled ones too high, so these results would be unreliable if the narrow f bands of La lay near a band edge, which this calculation doesn't tell.", "The sums count the calculated bands' states within 1.2 eV of the band edges, with BoltzTraP2's limit on the Fermi function's argument (fd._FD_XMAX) set to 60. For the second set, our script finds the mean squared velocity at each energy in bins of 0.005 meV, on up to eight randomly shifted k-meshes.", "BoltzTraP2 interpolated the bands from 549 k-points that symmetry leaves distinct, and misses further points near the edges by about 4 meV. The crystal's lattice planes lie up to 15.8 Å apart, so each k-point near a band edge was put on a line of 16 across the zone, at right angles to those planes. As a check, the sums were repeated with lines of half as many, and with a Fourier series that is smoother from one line to the next, each time with other random shifts. That changes the given tables of Seebeck coefficients and conductivities by 5% or less, with a coefficient's size taken as at least 86 μV/K and at most 500. Any that it changes by over 5%, or doesn't give, is null, as is an axis's coefficient wherever its conductivity is. So is any mass or power factor that rests on one, or itself changes by over 10%, or whose best doping isn't settled.", "The undoped values hang on the gap, and the coefficient above all on the assumption that electrons and holes have the same relaxation time. At 600 and 900 K they hold only for a perfect crystal, since a real one's defects can outnumber so few carriers. At 300 K so few carriers cross the gap that they aren't given.", "The remaining notes are on the crystal's structure and ground state.", "Learned potentials relaxed some other structures of this formula and put them higher, and DFT didn't calculate them, so one may still be lower."]}, "run_times": {"this_property": ["r²SCAN single point, 2 runs (20 atoms): 29 s (24 k-points) and 52 s (80 k-points) on 4 vCPUs (AMD EPYC).", "r²SCAN single point with band energies (20 atoms, 24 k-points, bands at 44 k-points): 15 s on 16 vCPUs (AMD EPYC).", "r²SCAN single point with band energies (20 atoms, 24 k-points, bands at 4 k-points): 21 s on 4 vCPUs (AMD EPYC).", "r²SCAN+SOC single point with band energies, 5 runs (20 atoms, 24 k-points): from 42 s (bands at 24 k-points) to 2.8 min (bands at 197 k-points) on 16 vCPUs, summing to 9.3 min.", "BoltzTraP2, band interpolation and Boltzmann transport, 3 runs (20 atoms, 16 bands): from 14 s (291 irreducible k-points) to 23 s (549 irreducible k-points) on 4 vCPUs (AMD EPYC), summing to 54 s.", "Together these used 2.7 vCPU-hours."]}}